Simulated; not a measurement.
{"formula": "BaIn2Se2S2", "space_group": "Cccm", "property": "Bader charges", "method": {"name": "r²SCAN+rVV10, with Bader's analysis of the density", "program": "our DFT code", "known_error": "In our tests on over 100 crystals, our DFT code's and VASP's mean charges of an element differed by 0.01 e in the median, and by about 0.3 e at most, in perchlorates, where our DFT code's match a calculation with all the electrons."}, "notes": ["A Bader charge is not an oxidation state: in a salt it's usually smaller, and in an alloy it also counts how the atoms share the space.", "Our own script averages the atoms' charges, and gives any maximum of the density on a bond between two like atoms of a non-metal or metalloid to those atoms.", "The remaining notes are on the crystal's structure and ground state.", "The gap in r²SCAN+rVV10 is typically 20 to 30% too narrow, by our tests."], "structure": {"cell": {"a": 6.68, "b": 11.146, "c": 11.118}, "sites": [["Ba", "4a", 0, 0, 0.25], ["In", "8l", 0.0035, 0.2711, 0], ["Se", "8k", 0.25, 0.25, 0.3236], ["S", "8l", 0.2212, 0.0834, 0]], "relaxed_in": "r²SCAN+rVV10", "starting_structure": "a calculated one, made by putting other elements into a structure from the Materials Project or the Crystallography Open Database and relaxing it with the learned potential PET-OMat"}, "values": {"mean_charges_e": {"Ba": 1.52, "In": 1.23, "Se": -0.94, "S": -1.05}, "mean_basin_volumes_Å3": {"Ba": 27.2, "In": 19.1, "Se": 35.8, "S": 32.5}}, "ground_state": {"method": "r²SCAN+rVV10", "program": "our DFT code", "energy_above_hull_meV_per_atom": 13, "magnetic_order": "none"}, "notes_on_the_results": {"notes": ["The basins leave out 2% of the cell, where the density is under 0.001 electrons per bohr³."]}, "run_times": {"this_property": ["Our DFT code, r²SCAN+rVV10 single point with Bader charges (14 atoms, 108 k-points): 17 s on 16 vCPUs (AMD EPYC)."]}}